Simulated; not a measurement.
{"formula": "Ca2CuNSe", "space_group": "P4/mmm", "property": "refractive index and optical absorption", "method": {"name": "r²SCAN by independent particles, moved to HSE06's gap, without excitons, local fields, phonons or spin–orbit coupling", "program": "dft", "known_error": "In our tests on 54 crystals with direct gaps over 1.2 eV, it missed the refractive index measured below the gap by 3% on average, while Abbe numbers were about a quarter too high, and absorption near the edge was often only half the measured."}, "notes": ["The onsets share the error of HSE06's gap. In our tests on 80 compounds of Cu or Ag, HSE06 missed the measured gap by 0.35 eV on average, and was usually too narrow.", "The remaining notes are on the crystal's structure and ground state.", "r²SCAN puts Cu's and Ag's filled d levels too high, so such a compound's gap is typically 0.6 to 1.1 eV too narrow, and can close."], "structure": {"cell": {"a": 4.934, "c": 3.751}, "sites": [["Ca", "2e", 0, 0.5, 0.5], ["Cu", "1a", 0, 0, 0], ["N", "1b", 0, 0, 0.5], ["Se", "1c", 0.5, 0.5, 0]], "relaxed_in": "r²SCAN", "starting_structure": "a calculated one from the Alexandria database"}, "values": {"refractive_index_at_long_wavelengths": 2.53, "electronic_permittivity": 6.39, "refractive_index_at_589_nm": 2.78, "refractive_index_at_589_nm_by_polarisation": {"across c": 2.68, "along c": 2.97}, "birefringence_at_long_wavelengths": 0.092, "birefringence_at_589_nm": 0.292, "abbe_number": null, "onset_of_direct_absorption_at_1_per_μm_eV": 2.31, "onset_above_band_gap_eV": 0.85, "onset_of_direct_absorption_at_10_per_μm_eV": 2.88, "direct_absorption_at_589_nm_per_μm": 0, "efficiency_of_an_ideal_solar_cell_0.5_μm_thick_by_direct_absorption_percent": 9.0}, "ground_state": {"method": "r²SCAN", "program": "dft", "energy_above_hull_meV_per_atom": 83, "magnetic_order": "none"}, "notes_on_the_results": {"notes": ["Every transition is moved up by 0.97 eV, which makes the least direct gap 2.30 eV, as in HSE06. The band gap in HSE06 is 1.46 eV, and without phonons nothing is absorbed between the two.", "The transition across r²SCAN's least direct gap, at R, is allowed: its Kane energy 2|p|²/m is 1.30 eV, as a mean over polarisations (0.00 across c and 3.9 along c).", "Some polarisation reaches 1 per μm at 2.30 eV, and at 2.99 eV all of them do, a spread of 0.69 eV. By axis, it is first reached at 2.99 eV across c and 2.30 eV along c.", "Up to 9 eV, the mean ε₂, smoothed by 0.1 eV, has peaks of 8.8 at 4.6 eV, 7.3 at 6.0 eV and 6.9 at 7.7 eV.", "The mean index rises by 0.2483 from 656 to 486 nm, for an Abbe number of 7.2, which doesn't count, since the crystal absorbs at or near those wavelengths.", "Sunlight (AM1.5G) offers 30.4 mA/cm² above the band gap of 1.46 eV, of which a film 500 nm thick on a mirror, with no reflection at its front, absorbs 8.6 by direct transitions. With only the radiative loss of a perfect absorber with that gap, a film's efficiency would be 9.0%. With so indirect a gap a real film also absorbs with a phonon's help, as silicon does, and could be far more efficient."]}, "run_times": {"this_property": ["HSE06 single point with band energies (5 atoms, 224 k-points, bands at 2 k-points): 22 s on 16 vCPUs (AMD EPYC).", "r²SCAN single point with independent-particle optics, 2 runs (5 atoms, 350 k-points): 9 s (1 k-point for the optics, 18 empty bands) and 1.8 min (29 empty bands, k·p interpolation between the k-points) on 4 vCPUs (AMD EPYC).", "Together these used 14 vCPU-minutes."]}}